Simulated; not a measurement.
{"formula": "VSe2", "space_group": "P-3m1", "property": "the elastic constants, and the bulk, shear and Young's moduli", "method": {"name": "small strains, starting from the crystal as relaxed in PBE+D3", "program": "our DFT code", "run_in": "PBE+D3", "as_run": ["Our DFT code strained the relaxed crystal, in PBE+D3."], "by_quantity": ["bulk modulus: PBE+D3, Hill's mean"], "in_general": "The cell is strained slightly along each independent direction, its atoms are relaxed, and the elastic constants are read from the stresses, in the ground state's own method and magnetic order. The moduli are Hill's means for a dense polycrystal at 0 K. They say how a perfect crystal gives at first, and nothing of when it yields or breaks. Our DFT code, VASP or ABINIT gives the forces and stresses, and our own scripts fit the constants to them. Outside our DFT code they also relax the atoms, and they correct VASP's stress for its cutoff.", "caveats": ["The ground state's runs didn't search the filling of the open d or f shell, so a state of lower energy, perhaps with a gap, may have been missed."]}, "notes": ["Our DFT code strained the relaxed crystal, in PBE+D3."], "structure": {"cell": {"a": 3.296, "c": 5.992}, "sites": [["V", "1a", 0, 0, 0], ["Se", "2d", "1/3", "2/3", 0.2625]], "relaxed_in": "PBE+D3", "starting_structure": "a calculated one from the Materials Project"}, "values": {"bulk_modulus_in_GPa": 46, "shear_modulus_in_GPa": 34, "Young's_modulus_in_GPa": 82}, "notes_on_the_results": {"notes": ["Elastic constants in GPa (atoms relaxed under strains of about 2%, x along a and y in the plane of a and b): C₁₁ = 142, C₁₂ = 24.0, C₁₃ = 22.3, C₃₃ = 47.7, C₄₄ = 24.2, C₁₄ = −9.7.", "A polycrystal, by Hill's mean: bulk modulus 46.2 GPa, shear modulus 34.2 GPa, Young's modulus 82.3 GPa, Poisson's ratio 0.20."]}, "run_times": {"this_calculation": ["Our DFT code, PBE+D3 relaxation in a fixed cell for the elastic constants, 5 runs (6 atoms, 2,646 k-points, spin-polarised): from 15 s (1 step) to 3.2 min (5 steps) on 16 vCPUs, summing to 9.7 min."]}}